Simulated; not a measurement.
{"formula": "CuAuSe2S2", "space_group": "P2_1/m", "property": "spin–orbit splittings at the band edges", "method": {"name": "r²SCAN with spin–orbit coupling", "program": "dft", "known_error": "In our tests on 11 semiconductors with no atom heavier than tellurium, r²SCAN's split-off energies were typically 5% under the measured ones (in Carrier and Wei, arXiv:cond-mat/0403409), while its gaps are usually too narrow, and its spin splittings have had only one test against measurement (Sakano et al., arXiv:1205.3005)."}, "notes": ["The bands, and so the gap, were made self-consistent with spin–orbit coupling, with no atom moved.", "The crystal has an inversion, which with time reversal keeps every level twofold, so no band's spins are split.", "Coordinates of k are in the reciprocal axes of the conventional cell.", "The remaining notes are on the crystal's structure and ground state.", "r²SCAN puts Cu's and Ag's filled d levels too high, so such a compound's gap is typically 0.6 to 1.1 eV too narrow, and can close."], "structure": {"cell": {"a": 4.584, "b": 7.113, "c": 7.873, "beta": 95.37}, "sites": [["Cu", "2e", 0.4249, 0.25, 0.3393], ["Au", "2a", 0, 0, 0], ["Se", "2e", 0.5681, 0.25, 0.6413], ["Se", "2e", 0.649, 0.25, 0.0731], ["S", "4f", 0.1209, 0.5072, 0.3014]], "relaxed_in": "r²SCAN", "starting_structure": "a calculated one from the Open Quantum Materials Database"}, "values": {"r²SCAN_gap_without_the_coupling_eV": 0.4, "r²SCAN_gap_with_the_coupling_eV": 0.42, "valence_top_at": "near k = (0.46, 0, 0.21)", "conduction_bottom_at": "Γ", "valence_spin_splitting_meV": 0, "valence_spin_splitting_coefficient_α_eV_Å": 0, "conduction_spin_splitting_meV": 0, "conduction_spin_splitting_coefficient_α_eV_Å": 0}, "ground_state": {"method": "r²SCAN", "program": "dft", "energy_above_hull_meV_per_atom": 49, "magnetic_order": "none"}, "notes_on_the_results": {"notes": ["Without the coupling, neither edge is a threefold level that lies clear of the other bands, so no split-off energy is given."]}, "run_times": {"this_property": ["r²SCAN+SOC single point with band energies (12 atoms, 60 k-points, with a search for the band edges over many further k-points): 15 s on 16 vCPUs (AMD EPYC)."]}}